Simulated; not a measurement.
{"formula": "TiVCo", "space_group": "Amm2", "property": "optical response and colour of a metal", "method": {"name": "r²SCAN", "program": "dft", "known_error": "In our tests on 21 metals, its reflectance near 633 nm missed the measured one by 4 percentage points in the median, but by 19 to 28 in copper, TiN and AuAl₂, and in an earlier test by 38 in VN."}, "notes": ["The spectrum is that of independent particles, without local fields or spin–orbit coupling. The free electrons' damping isn't calculated, but taken as 0.1 eV. The transitions between bands are smeared by 0.1 eV, and their lifetimes, which would smooth peaks and dips, are left out.", "A reflectance is a flat surface's at normal incidence, and the colour is that of its mirror reflection in daylight. They and ε are means over polarisations. The film is free-standing and has that mean ε, and the sunlight is AM1.5G. The sphere is far smaller than the wavelength, and a value for a range is a mean over photon energy. The dip is the lowest clear local minimum from 390 to 750 nm, and its place is only rough.", "The lowest plasmon is taken as the first energy at which ε₁ rises through zero with an ε₂ under 2, or under 5 if that zero is sharp. The strongest peak of energy loss can lie far higher. Over 8 eV ε₁ often grazes zero, so the plasmon can be many eV wide, and another zero could have counted. Its energy hasn't been tested against measurement.", "The remaining notes are on the crystal's structure and ground state.", "r²SCAN puts the magnetic metals Cr, Fe and Co too low in energy beside many of their compounds, so one that has been made can seem unstable, most of all where that element is among its competing phases."], "structure": {"cell": {"a": 7.747, "b": 4.876, "c": 8.414}, "sites": [["Ti", "4c", 0.1946, 0, 0], ["Ti", "4c", 0.3228, 0, 0.3289], ["V", "4c", 0.2652, 0, 0.6618], ["V", "4d", 0, 0.2429, 0.2604], ["Co", "2a", 0, 0, 0.5034], ["Co", "2b", 0.5, 0, 0.8388], ["Co", "4e", 0.5, 0.24, 0.0785]], "relaxed_in": "r²SCAN", "starting_structure": "a guess, made by putting other elements into a known structure and scaling its cell"}, "values": {"unscreened_plasma_energy_of_free_electrons_eV": 1.76, "least_unscreened_plasma_energy_over_polarisations_eV": 1.53, "polarisation_of_plasmon_and_onset": "along c", "lowest_plasmon_eV": 10.07, "interband_onset_eV": null, "reflectance_percent": {"450 nm": 57, "550 nm": 59, "633 nm": 60, "650 nm": 61}, "permittivity_at_633_nm": {"ε1": 0.29, "ε2": 31}, "dip_in_reflectance": {"wavelength_nm": 460, "reflectance_percent": 57}, "interband_ε2": {"0.5 eV": 92, "0.75 eV": 65, "1 eV": 58, "1.25 eV": 50, "1.5 eV": 42, "2 eV": 31, "3 eV": 23, "5 eV": 9.6}, "colour_CIELAB": {"L*": 82, "a*": 0, "b*": 2, "C*": 2}, "sunlight_absorbed_by_an_opaque_piece_percent": 37, "daylight_through_a_10_nm_film_percent": 15, "width_of_hyperbolic_range_eV": 0.0, "absorption_of_a_small_sphere_in_water_um2_per_um3": {"400 to 700 nm": 10, "700 to 1350 nm": 3.3}, "mean_interband_ε2_from_800_to_2500_nm": 59}, "ground_state": {"method": "r²SCAN", "program": "dft", "energy_above_hull_meV_per_atom": 91, "magnetic_order": "none"}, "notes_on_the_results": {"notes": ["The free electrons' plasma energy is 1.76 eV (1.8 along a, 1.5 along b and 1.9 along c). The plasmon is given for light polarised along c, where the crystal conducts best. That polarisation's ε₁ first rises through zero at 1.58 eV, but with an ε₂ of 36 that is too damped to count as a plasmon. The lowest zero that is sharp, or has little loss, is the plasmon at 10.07 eV.", "For light polarised along c, the ε₂ of the transitions between bands is already over 1 at 0.3 eV, the lowest energy that is looked at, so no onset is given. A clear window, in which it stays under 1 just above the plasmon, is looked for only where the plasmon lies under 5 eV.", "At 633 nm, by axis, ε is −0.07 + 27i along a, −0.37 + 33i along b and 1.3 + 32i along c. Depending on the polarisation, it reflects 59% along a, 61% along b and 61% along c, a contrast of 3 points by the unrounded values.", "The absorption of a small sphere of it in water has no strong, clear peak between 0.5 and 5 eV, but rises to 45 μm² per μm³ by 5 eV. The sphere's plasmon needs ε₁ near −3.5 and a small ε₂.", "From 1.59 eV to 3.05 eV, ε₁ is negative for one polarisation and positive for another, and that is the widest of several such stretches. But to count as hyperbolic it has to be larger in size than ε₂ in both, and no such range is 0.05 eV wide. Within that stretch it comes nearest at 2.40 eV, where ε is 2.3 + 25i along a, −1.8 + 28i along b and −4.6 + 25i along c."]}, "run_times": {"this_property": ["r²SCAN single point with independent-particle optics (12 atoms, 360 k-points, 180-point k-mesh for the optics, 196 bands, k·p interpolation between the k-points): 4.7 min on 4 vCPUs (Intel Xeon)."]}}